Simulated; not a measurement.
{"formula": "C7H7BrO2", "space_group": "P2_1", "property": "spin–orbit splittings at the band edges", "method": {"name": "r²SCAN with spin–orbit coupling", "program": "dft", "known_error": "In our tests on 11 semiconductors with no atom heavier than tellurium, r²SCAN's split-off energies were typically 5% under the measured ones (in Carrier and Wei, arXiv:cond-mat/0403409), while its gaps are usually too narrow, and its spin splittings have had only one test against measurement (Sakano et al., arXiv:1205.3005)."}, "notes": ["The bands, and so the gap, were made self-consistent with spin–orbit coupling, with no atom moved.", "Coordinates of k are in the reciprocal axes of the conventional cell.", "The remaining notes are on the crystal's structure and ground state.", "In a crystal of molecules, the gap in r²SCAN+rVV10 was typically 35 to 45% narrower than by G₀W₀ in our tests."], "structure": {"cell": {"a": 7.156, "b": 5.223, "c": 9.276, "beta": 92.73}, "sites": [["C", "2a", 0.0367, 0, 0.3154], ["C", "2a", 0.0523, 0.7625, 0.7104], ["C", "2a", 0.0913, 0.8227, 0.8662], ["C", "2a", 0.215, 0.6455, 0.6296], ["C", "2a", 0.2359, 0.7188, 0.9409], ["C", "2a", 0.3711, 0.5427, 0.8727], ["C", "2a", 0.3962, 0.6056, 0.7151], ["H", "2a", -0.006, 0.9485, 0.9176], ["H", "2a", 0.0252, 0.4138, 0.3468], ["H", "2a", 0.2341, 0.7196, 0.5218], ["H", "2a", 0.2571, 0.7604, 0.055], ["H", "2a", 0.3204, 0.3437, 0.8762], ["H", "2a", 0.4834, 0.4657, 0.6633], ["H", "2a", 0.5064, 0.5432, 0.9321], ["O", "2a", 0.11, 0.3978, 0.6165], ["O", "2a", 0.1785, 0.8908, 0.2898], ["Br", "2a", 0.4619, 0.4287, 0.3013]], "relaxed_in": "r²SCAN+rVV10", "starting_structure": "a measured one from the Crystallography Open Database"}, "values": {"r²SCAN_gap_without_the_coupling_eV": 4.75, "r²SCAN_gap_with_the_coupling_eV": 4.75, "valence_top_at": "zone-boundary point k = (0, 0, 0.5)", "conduction_bottom_at": "near k = (0.5, 0.46, −0.5)", "valence_spin_splitting_meV": 0, "valence_spin_splitting_coefficient_α_eV_Å": "under 0.05", "conduction_spin_splitting_meV": 5}, "ground_state": {"method": "r²SCAN+rVV10", "program": "dft", "energy_above_hull_meV_per_atom": 265, "magnetic_order": "none"}, "notes_on_the_results": {"notes": ["Without the coupling, neither edge is a threefold level that lies clear of the other bands, so no split-off energy is given.", "Spins at the valence edge: the band's two branches lie within 1 meV of each other. Near the zone-boundary point k = (0, 0, 0.5) they have no splitting that is linear in k, or one with a coefficient under 0.05 eV Å. The fit gives about 0.031, which is too small to be resolved here.", "Spins at the conduction edge: the band's two branches lie 4.9 meV apart. The edge lies 0.050 Å⁻¹ from the zone-boundary point k = (0.5, 0.5, −0.5), where time reversal makes them meet, and 10 meV lower than the band there. That is more than the splitting, so the edge has been moved by something else, and no linear coefficient describes it."]}, "run_times": {"this_property": ["r²SCAN single point (34 atoms, 32 k-points): 14 s on 4 vCPUs (AMD EPYC).", "r²SCAN single point (34 atoms, 120 k-points): 14 s on 16 vCPUs (AMD EPYC).", "r²SCAN single point with band energies, 3 runs (34 atoms, 32 k-points): from 9 s (bands at 23 k-points) to 15 s (bands at 50 k-points) on 16 vCPUs (AMD EPYC), summing to 37 s.", "r²SCAN+SOC single point with band energies (34 atoms, 32 k-points, with a search for the band edges over many further k-points): 50 s on 16 vCPUs (AMD EPYC).", "Together these used 28 vCPU-minutes."]}}